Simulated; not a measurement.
{"formula": "Cs2LiMnCl6", "space_group": "C2/m", "property": "relaxed structure and formation energy", "method": {"name": "r²SCAN+U+rVV10 (U = 1.7 eV on Mn)", "program": "dft", "known_error": "On oxides and halides with a U in our tests, it missed measured formation enthalpies by 0.03 eV per atom and volumes by 2% on average. Its competing phases and elements may have used any of our builds. Put on one zero, their energies agreed within 0.13 meV per atom in nine of ten, but about one magnetic run in fifty ended in another state."}, "notes": ["A learned potential took the relaxation's first steps, and DFT finished it. No distortion of lower symmetry was looked for, except any that an order of spins or orbitals brings, so the crystal may be unstable against one.", "The hull is built from a list of measured and predicted phases of these elements, in the same method. Most of those were relaxed by a learned potential and then loosely by DFT, which in a few left the potential's cell as it was.", "The energies of the metals with a U, and of O₂, F₂ and Cl₂, each have a shift that is fitted to measured formation enthalpies.", "A label such as Cl1 counts that element's sites, in the structure's order.", "The formation energy is relative to bcc Cs, bcc Li, Mn's fitted energy and Cl₂'s fitted energy.", "Our list of phases has no other structure of this formula, so none was compared.", "In our tests on five chlorides and bromides, the gap in r²SCAN with a U was up to 1.5 eV too narrow.", "r²SCAN+U+rVV10 can choose the wrong magnetic order, or give one to a crystal that really has none."], "caution": "Some of these results are doubtful; see the notes after them.", "structure": {"cell": {"a": 12.533, "b": 7.021, "c": 6.028, "beta": 90.7}, "sites": [["Cs", "4i", 0.3278, 0, 0.753], ["Li", "2a", 0, 0, 0], ["Mn", "2c", 0, 0, 0.5], ["Cl", "4i", 0.1634, 0, 0.2458], ["Cl", "8j", 0.0749, 0.2341, 0.7261]], "relaxed_in": "r²SCAN+U+rVV10 (U = 1.7 eV on Mn)", "before_relaxation": {"source": "a calculated one, made by putting other elements into a structure from the Materials Project or the Crystallography Open Database and relaxing it with the learned potential PET-OMat", "space_group": "P-3m1", "cell": {"a": 7.366, "c": 6.152}, "sites": [["Cs", "2d", "1/3", "2/3", 0.2598], ["Li", "1a", 0, 0, 0], ["Mn", "1b", 0, 0, 0.5], ["Cl", "6i", 0.152, 0.848, 0.7306]]}}, "values": {"formation_energy_eV_per_atom": -1.916, "energy_above_hull_meV_per_atom": 0, "band_gap_eV": 0.53, "gap_is_direct": false, "least_direct_gap_eV": 0.65, "density_g_per_cm3": 3.38, "volume_Å3_per_atom": 26.52, "magnetic_order": "ferromagnetic", "kind_of_order_is_decided_in_this_method": false, "net_moment_μB_per_formula_unit": 4.0, "dimensions_of_bonding": 3, "is_polar": false, "nearest_neighbours_Å": {"Mn–Cl": 2.33, "Li–Cl": 2.51, "Cs–Cl": 3.51}, "neighbours": {"Cs": "12 Cl at 3.51 to 3.84 Å [CsCl₁₂ anticuboctahedron]", "Li": "6 Cl (2 at 2.51 and 4 at 2.52 Å) [LiCl₆ octahedron, angles 81 to 99°]", "Mn": "6 Cl (4 at 2.33 and 2 at 2.57 Å) [MnCl₆ octahedron, uneven bonds]", "Cl1": "1 Li at 2.51 Å, 1 Mn at 2.57 Å and 4 Cs (2 at 3.51, 1 at 3.64 and 1 at 3.67 Å)", "Cl2": "1 Mn at 2.33 Å, 1 Li at 2.52 Å and 4 Cs at 3.57 to 3.84 Å"}, "shortest_distances_of_other_pairs_Å": {"Li–Mn": 3.01}, "lowest_mixture_of_other_formulas": [{"formula": "Cs2MnCl6", "space_group": "Fm-3m", "share_of_atoms": 0.45, "formation_energy_eV_per_atom": -1.705, "structure_is_from": "the Materials Project"}, {"formula": "Cs2MnCl4", "space_group": "I4/mmm", "share_of_atoms": 0.35, "formation_energy_eV_per_atom": -2.071, "structure_is_from": "the Materials Project"}, {"formula": "LiCl", "space_group": "Fm-3m", "share_of_atoms": 0.2, "formation_energy_eV_per_atom": -2.07, "structure_is_from": "the Materials Project"}], "energy_above_that_mixture_meV_per_atom": -10}, "notes_on_the_results": {"notes": ["Another state ties with parallel spins, which are shown by convention.", "The crystal's relaxation began in space group P-3m1 with 10 atoms in the primitive cell, and didn't keep that symmetry.", "Through its 6 Cl, Li shares faces with 2 Mn. Through its 6 Cl, Mn shares faces with 2 Li. That count leaves out Cs.", "The relaxed crystal is itself among the listed phases, one built by analogy with a form of Cs₂LiCrCl₆.", "The magnetic order is undecided, since the lowest states are too close to rank with confidence.", "Occupations of the d shells' natural orbitals, out of 1 for each spin, with U = 1.7 eV on Mn: Mn, majority 1.00 × 3, 0.99, 0.60 and minority 0.24, 0.16, 0.07, 0.05 × 2.", "The electrons with a U may settle in several states, and this is the lowest that a search found in this cell.", "The band gap is indirect, from Γ to a point near k = (0.02, 0.5, 0.5). Both edges of the gap belong to the majority spin. The least direct gap within one spin lies at a point near k = (0, 0.41, 0.24). Here k is in the reciprocal axes of the conventional cell."]}, "run_times": {"relaxation_and_ground_state": ["r²SCAN+U+rVV10 single point, 22 runs (10 atoms, spin-polarised): from 6 s (32 k-points) to 31 s (48 k-points) on 4 vCPUs (AMD EPYC), summing to 5.2 min.", "r²SCAN+U+rVV10 single point, 19 runs (spin-polarised): from 6 s (20 atoms, 48 k-points, light settings) to 32 s (20 atoms, 192 k-points) on 16 vCPUs, summing to 4.5 min.", "r²SCAN+U+rVV10 search for the lowest filling of the orbitals, 3 runs (10 atoms, spin-polarised, light settings): from 13 s (12 k-points) to 39 s (9 k-points) on 4 vCPUs (AMD EPYC), summing to 69 s.", "r²SCAN+U+rVV10 relaxation, 8 runs (spin-polarised): from 11 s (10 atoms, 162 k-points, 2 steps) to 49 s (20 atoms, 81 k-points, 9 steps) on 16 vCPUs, summing to 3.0 min.", "r²SCAN+U+rVV10 single point, 2 runs (20 atoms, spin-polarised, light settings): 26 s (48 k-points) and 26 s (40 k-points) on 16 vCPUs (AMD EPYC).", "r²SCAN+U+rVV10 single point with band energies, 3 runs (10 atoms, 162 k-points, spin-polarised): from 11 s (bands at 17 k-points) to 22 s (bands at 160 k-points) on 16 vCPUs (AMD EPYC), summing to 50 s.", "Together these used 2.9 vCPU-hours."]}}